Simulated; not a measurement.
{"formula": "SrCuSi", "space_group": "P6_3/mmc", "property": "Bader charges", "method": {"name": "r²SCAN, with Bader's analysis of the density", "program": "our DFT code", "known_error": "In our tests on over 100 crystals, our DFT code's and VASP's mean charges of an element differed by 0.01 e in the median, and by about 0.3 e at most, in perchlorates, where our DFT code's match a calculation with all the electrons."}, "notes": ["A Bader charge is not an oxidation state: in a salt it's usually smaller, and in an alloy it also counts how the atoms share the space.", "Our own script averages the atoms' charges, and gives any maximum of the density on a bond between two like atoms of a non-metal or metalloid to those atoms.", "Electrons between the atoms, as in an electride, count as an atom's unless the density has a maximum there."], "structure": {"cell": {"a": 4.082, "c": 9.402}, "sites": [["Sr", "2a", 0, 0, 0], ["Cu", "2c", "1/3", "2/3", 0.25], ["Si", "2d", "1/3", "2/3", 0.75]], "relaxed_in": "r²SCAN", "starting_structure": "a calculated one from the Materials Project"}, "values": {"mean_charges_e": {"Sr": 1.39, "Cu": -0.58, "Si": -0.8}, "mean_basin_volumes_Å3": {"Sr": 19.7, "Cu": 20.8, "Si": 27.4}}, "ground_state": {"method": "r²SCAN", "program": "our DFT code", "energy_above_hull_meV_per_atom": 31, "magnetic_order": "none"}, "run_times": {"this_property": ["Our DFT code, r²SCAN single point with Bader charges (6 atoms, 864 k-points): 13 s on 4 vCPUs (AMD EPYC)."]}}